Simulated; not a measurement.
{"formula": "Sr4Au2N", "space_group": "I4/mmm", "property": "electric field gradients and quadrupole couplings", "method": {"name": "r²SCAN", "program": "dft", "known_error": "These runs use's own PAW data, which differ from the ground state's."}, "notes": ["The gradients are for atoms at rest. Vzz is the tensor's principal value of largest size. A coupling is the size of eQVzz/h, for the isotope's tabulated quadrupole moment Q (Stone, IAEA, INDC(NDS)-0833, 2021). A site's number counts its element's sites in the structure's order.", "Spin–orbit coupling is left out, which can move the gradients at and beside Au. In our tests it moved some heavy elements' by next to nothing, and Bi's in Bi₂Se₃ by over half."], "caution": "Some of these results are doubtful; see the notes after them.", "structure": {"cell": {"a": 5.101, "c": 15.848}, "sites": [["Sr", "4c", 0, 0.5, 0], ["Sr", "4e", 0, 0, 0.1659], ["Au", "4e", 0, 0, 0.3662], ["N", "2a", 0, 0, 0]], "relaxed_in": "r²SCAN", "starting_structure": "a calculated one from the Alexandria database"}, "values": {"sites": {"Sr1": {"Vzz_1e21_V_per_m2": -21.4, "asymmetry": 0.13, "isotope": "87Sr", "quadrupole_coupling_size_MHz": 158, "highest_NQR_line_MHz": 26.3}, "Sr2": {"Vzz_1e21_V_per_m2": -9.01, "asymmetry": 0.0, "isotope": "87Sr", "quadrupole_coupling_size_MHz": 66.4, "highest_NQR_line_MHz": 11.1}, "Au": {"Vzz_1e21_V_per_m2": 8.73, "asymmetry": 0.0, "Vzz_axis": "along c (towards a neighbouring Sr)", "isotope": "197Au", "quadrupole_coupling_size_MHz": 116, "highest_NQR_line_MHz": 57.8}, "N": {"Vzz_1e21_V_per_m2": 1.34, "asymmetry": 0.0, "isotope": "14N", "quadrupole_coupling_size_MHz": 0.66, "highest_NQR_line_MHz": 0.495}}}, "ground_state": {"method": "r²SCAN", "program": "dft", "energy_above_hull_meV_per_atom": 72, "magnetic_order": "none"}, "notes_on_the_results": {"notes": ["By Löwdin's projections in the DFT code, Au's d orbitals hold 9.74 electrons, and dxy + dx²−y² − (dxz + dyz)/2 − dz² is 0.00, with z along the axis of Vzz. These counts move charge from anions to cations, so they compare only between sites with like neighbours, and to about 0.03 electron. A positive imbalance makes Vzz more positive, but uneven p orbitals, which aren't counted, often outweigh it.", "The gradient at Au is less sure than the known error says. Those of linear gold(I) were 11 to 38% too small, and those of square-planar gold(III) up to 1.9 mm/s off, most of all where the measured one is near zero.", "At Sr1, Sr2 and N, a coarser mesh of k-points may change the gradient by up to a quarter, or by 0.04 × 10²¹ V/m² where it is small."]}, "run_times": {"this_property": ["r²SCAN single point with electric field gradients (7 atoms, 1,944 k-points): 26 s on 4 vCPUs (Intel Xeon).", "r²SCAN single point with electric field gradients on a coarser k-mesh as a check (7 atoms, 972 k-points): 25 s on 4 vCPUs (Intel Xeon).", "r²SCAN single point (7 atoms, 400 k-points): 13 s on 4 vCPUs (AMD EPYC).", "Together these used 4.3 vCPU-minutes."]}}